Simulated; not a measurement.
{"formula": "NdNbO4", "space_group": "C2/c", "property": "relaxed structure and formation energy", "method": {"name": "r²SCAN", "program": "our DFT code", "known_error": "On compounds of trivalent lanthanides with 4f in the core in our tests, it missed measured volumes by 1.5% and five formation enthalpies by 0.1 eV per atom on average. Its competing phases and elements may have used one too. Put on one zero, their energies agreed within 0.13 meV per atom in nine of ten, but about one magnetic run in fifty ended in another state."}, "notes": ["The hull is built from a list of measured and predicted phases of these elements, in the same method. Most of those were relaxed by a learned potential and then loosely by DFT, which in a few left the potential's cell as it was.", "A label such as O1 counts that element's sites, in the structure's order.", "The formation energy is relative to double hcp Nd, bcc Nb and O₂ molecules.", "Nd is calculated as trivalent, with its 4f electrons held in the core, so their moment and levels are left out. Its PAW file is pslibrary's, regenerated with an added f projector that was set by agreement with VASP.", "Holding 4f in the core leaves false steps in formation energy from one lanthanide to the next. In our tests against measurement, and relative to La₂O₃, the sesquioxides in plain r²SCAN are bound too weakly by 0.4 eV for each Pr, 0.25 for Nd and 0.1 for Sm, and too strongly by up to 0.1 for Tb to Er and 0.2 for Tm. Gd's and Lu's, with 4f in the valence, are 0.15 and 0.2 too weak on that scale. The steps are smaller in alloys. The energy above the hull mostly cancels these steps. A frozen 4f shell overstates the lanthanides' contraction. In our r²SCAN tests against measured cells, insulators' volumes were typically 2% too large with Pr or Nd and 1 to 2% too small with Dy to Tm, against 0.5% too large with Y, La or Lu.", "The gap in r²SCAN is usually too narrow, but the 4f levels that are left out, above all Pr's and Tb's, can really lie inside a wide gap, and make the real one narrower still."], "values": {"formation_energy_eV_per_atom": -3.401, "energy_above_hull_meV_per_atom": 0, "band_gap_eV": 4.23, "gap_is_direct": false, "least_direct_gap_eV": 4.3, "density_g_per_cm3": 6.22, "volume_Å3_per_atom": 13.41, "magnetic_order_without_4f_moments": "none", "dimensions_of_bonding": 3, "is_polar": false, "nearest_neighbours_Å": {"Nb–O": 1.85, "Nd–O": 2.42}, "neighbours": {"Nd": "8 O at 2.42 to 2.49 Å [NdO₈ triangular dodecahedron]", "Nb": "6 O (2 at 1.85, 2 at 1.91 and 2 at 2.57 Å) [NbO₄ tetrahedron, angles 102 to 127°; 2 more O at 3.14 Å]", "O1": "1 Nb at 1.85 Å and 2 Nd at 2.42 and 2.47 Å", "O2": "2 Nb at 1.91 and 2.57 Å and 2 Nd at 2.44 and 2.49 Å"}, "shortest_distances_of_other_pairs_Å": {"Nb–Nb": 3.58, "Nd–Nb": 3.66, "Nd–Nd": 3.88}, "lowest_mixture_of_other_formulas": [{"formula": "NdNb3O9", "space_group": "P2_1/c", "share_of_atoms": 0.542, "formation_energy_eV_per_atom": -3.128, "structure_is_from": "the Materials Project"}, {"formula": "Nd3NbO7", "space_group": "Pnma", "share_of_atoms": 0.458, "formation_energy_eV_per_atom": -3.518, "structure_is_from": "the Materials Project"}], "energy_above_that_mixture_meV_per_atom": -94}, "measured": ["Measured at an unlisted temperature: a = 7.200 Å, b = 11.267 Å, c = 5.140 Å and β = 130.85° (Saura-Múzquiz et al., Dalton Transactions, 2021; COD 7707931). The relaxed volume is 2.0% larger. In the measured cell, the relaxed fractional coordinates put every atom within 0.05 Å of its measured place.", "Measured: volume 13.14 Å³/atom (diffraction).", "Measured: volume 13.22 Å³/atom (diffraction)."], "structure": {"cell": {"a": 7.303, "b": 11.363, "c": 5.197, "beta": 131.76}, "sites": [["Nd", "4e", 0, 0.1284, 0.25], ["Nb", "4e", 0, 0.608, 0.25], ["O", "8f", 0.1527, 0.2928, 0.6598], ["O", "8f", 0.2421, 0.4665, 0.1852]], "relaxed_in": "r²SCAN", "before_relaxation": {"source": "a measured one from the Crystallography Open Database", "space_group": "C2/c", "cell": {"a": 7.2, "b": 11.267, "c": 5.14, "beta": 130.85}, "sites": [["Nd", "4e", 0, 0.1295, 0.25], ["Nb", "4e", 0, 0.6051, 0.25], ["O", "8f", 0.1521, 0.2935, 0.6601], ["O", "8f", 0.2407, 0.4669, 0.1929]]}}, "notes_on_the_results": {"notes": ["DFT reaches this structure both by itself and after a learned potential has taken the relaxation's first steps. No distortion of lower symmetry was looked for, except any that an order of spins or orbitals brings, so the crystal may be unstable against one.", "Through its 8 O, Nd shares edges with 4 Nd and 4 Nb, and corners with 4 Nb. Through its 6 O, Nb shares edges with 4 Nd and 2 Nb, and corners with 4 Nd.", "Another structure of this formula, in space group I4_1/a, lies 1 meV per atom above the crystal, which counts as a tie, and has nearly the same volume.", "The relaxed crystal is itself among the listed phases, one from the Materials Project, and the Materials Project or the COD lists a sample in its space group.", "No moments survive from a start with parallel spins.", "The band gap is indirect, from Γ to the zone-boundary point k = (0, 1, 0). The least direct gap lies at the zone-boundary point k = (0, 1, 0). Here k is in the reciprocal axes of the conventional cell."]}, "run_times": {"relaxation_and_ground_state": ["Our DFT code, r²SCAN single point, 3 runs (12 atoms): from 8 s (60 k-points, spin-polarised) to 12 s (245 k-points) on 4 vCPUs, summing to 31 s.", "Our DFT code, r²SCAN relaxation, 2 runs (12 atoms): 11 s (36 k-points, 7 steps) and 27 s (60 k-points, 9 steps) on 4 vCPUs (Intel Xeon).", "Our DFT code, r²SCAN single point with band energies, 2 runs (12 atoms, 60 k-points): 9 s (bands at 8 k-points) and 20 s (bands at 129 k-points) on 4 vCPUs (Intel Xeon Platinum 8259CL).", "Our DFT code, r²SCAN single point with band energies (12 atoms, 60 k-points, bands at 19 k-points): 4 s on 16 vCPUs (AMD EPYC).", "Together these used 7.6 vCPU-minutes."]}}